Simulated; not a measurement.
{"material": "amorphous Ge₂₉Te₇₁", "nominal_atomic_percent": {"Ge": 29.0, "Te": 71.0}, "how_its_cells_were_made": "A learned potential (a NEP) cooled 6 melts of about 100 atoms (starting temperature 1200 K) at 0.7 K/ps, under 0.3 GPa, and another, PET-MAD, annealed them. VASP, in r²SCAN+rVV10 without spin, then relaxed each glass's atoms and volume at 0 K. The melts were cooled under a load, which was chosen to bring six trial glasses near their measured densities. So fast a quench leaves more disorder than a real glass has, and the composition may really crystallise or unmix.", "cell": "Number 6 of 6. One cell's values scatter about the glass's.", "atoms_in_the_cell": {"Ge": 29, "Te": 71}, "structure": {"method": "A learned potential's quench, last relaxed in r²SCAN+rVV10 by our DFT code.", "cubic_cell_side_angstrom": 15.004, "positions_angstrom": {"Ge": [[4.92, 10.8, 8.71], [2.21, 2.36, 0.91], [0.5, 13.65, 11.91], [0.03, 9.57, 0.12], [0.43, 7.33, 9.57], [8.13, 3.58, 8.9], [2.03, 13.76, 5.15], [3.51, 4.99, 10.04], [4.42, 5.51, 3.53], [4.17, 8.98, 10.2], [1.5, 5.92, 1.23], [11.97, 9.22, 1.93], [9.68, 9.82, 14.47], [5.72, 14.63, 1.7], [6.26, 5.16, 12.26], [3.61, 8.83, 1.89], [9.39, 4.78, 12.24], [6.98, 1.6, 5.02], [12.91, 5.99, 14.76], [14.5, 14.38, 8.0], [9.92, 12.97, 13.59], [11.97, 14.11, 10.53], [9.84, 4.26, 6.03], [10.64, 0.66, 7.1], [7.69, 10.48, 11.21], [13.18, 13.99, 4.48], [4.46, 1.8, 4.94], [13.68, 2.4, 14.49], [6.21, 2.75, 11.78]], "Te": [[7.05, 10.22, 3.13], [2.38, 8.21, 14.69], [12.93, 7.96, 10.13], [14.3, 4.1, 5.81], [7.89, 6.11, 10.39], [0.95, 4.73, 9.72], [4.77, 2.69, 9.59], [11.76, 14.89, 2.5], [11.77, 14.91, 12.98], [8.06, 0.57, 7.59], [13.05, 3.01, 2.07], [10.25, 1.98, 14.84], [11.61, 13.19, 6.52], [3.63, 0.2, 6.83], [11.94, 4.66, 12.48], [2.74, 7.46, 3.92], [13.84, 12.23, 10.46], [11.88, 9.21, 7.84], [0.32, 4.6, 14.07], [8.75, 2.27, 11.27], [7.51, 10.26, 8.61], [10.0, 9.46, 11.9], [8.76, 13.14, 5.08], [10.6, 2.06, 4.84], [4.37, 12.56, 0.52], [3.8, 5.77, 12.5], [1.68, 9.18, 10.93], [12.34, 1.34, 9.09], [7.17, 4.37, 6.09], [5.58, 9.52, 12.39], [4.07, 10.65, 6.29], [1.49, 0.92, 9.09], [14.64, 12.22, 3.27], [2.94, 12.71, 12.0], [7.52, 11.23, 14.94], [10.18, 7.62, 0.86], [0.16, 0.41, 0.79], [9.65, 7.96, 6.82], [10.72, 4.39, 8.44], [0.02, 10.51, 5.43], [11.85, 11.21, 0.15], [0.35, 12.98, 14.43], [6.97, 6.1, 3.72], [7.8, 5.26, 14.3], [3.17, 11.27, 2.62], [14.97, 1.16, 11.51], [14.96, 0.59, 5.53], [10.1, 12.45, 2.62], [3.36, 4.11, 5.45], [5.72, 1.15, 13.79], [10.55, 6.39, 4.69], [13.56, 8.17, 13.32], [9.43, 3.56, 2.09], [6.13, 13.79, 4.27], [0.48, 3.7, 3.28], [4.7, 6.9, 8.66], [14.29, 8.13, 2.31], [13.69, 6.72, 6.1], [4.34, 13.16, 9.64], [11.05, 10.3, 4.14], [4.07, 4.75, 1.07], [3.36, 0.62, 2.78], [1.02, 7.85, 7.11], [1.3, 12.16, 7.31], [7.98, 13.16, 11.53], [3.01, 1.49, 13.49], [8.73, 14.6, 0.37], [6.97, 2.39, 2.38], [6.23, 9.06, 5.53], [6.14, 8.15, 1.5], [9.9, 12.85, 9.53]]}}, "density": {"method": "The volume that VASP's r²SCAN+rVV10 gave after the learned potential's quench.", "known_error": "It was about 4% under the measured density in 32 chalcogenide glasses and films.", "g_per_cm3": 5.49}, "thermal_conductivity": {"method": "Calculated by the harmonic theory of Allen and Feldman, in r²SCAN+rVV10 without spin, by our plane-wave PAW DFT code. That relaxed the cell's atoms again at its volume, to 0.003 eV/Å, and found its force constants by perturbation theory, at 300 eV and Γ. They were interpolated to 4×4×4 wavevectors. The long-ranged forces of the Born charges are left out in this cell, where the filled and empty levels at that k-point, which may be a defect's, lie within 0.5 eV, and the levels there are smeared by 0.05 eV. A mode's diffusivity sums its couplings to the others by the heat flux, and we gave that sum's delta function a Gaussian's standard deviation of 0.27 meV, which is four spacings of the lower half of the modes. The modes have Bose–Einstein statistics, and the structure is frozen at every temperature. Anharmonicity, the long free paths of sound waves, any electrons' heat and a film's interfaces are left out.", "known_error": "It usually reads low, and it failed its check on changes. For about 35 chalcogenide glasses and films at room temperature, it gave a median of about 0.75 of the measured value, and 0.6 to 1.15 for eight in ten. Most bulk selenides read about 0.7, as did Ge₂Sb₂Te₅, the best-measured film, while one laboratory's films and two Te-rich glasses mostly read high. It followed the changes among bulk Ge–Ga–Se glasses, but among like tellurides it did worse than assuming none. Other temperatures are unchecked, and many such glasses soften or crystallise below 600 K.", "at_300_k_w_per_m_k": 0.132, "along_x_y_and_z_at_300_k_w_per_m_k": [0.144, 0.118, 0.135], "by_temperature_w_per_m_k": {"100 K": 0.126, "150 K": 0.13, "200 K": 0.131, "250 K": 0.132, "300 K": 0.132, "400 K": 0.133, "500 K": 0.133, "600 K": 0.133}}, "run_times": ["r²SCAN+rVV10 relaxation, perturbation theory and Allen–Feldman sums in our DFT code (100 atoms): 4,326 s on 16 vCPUs (AMD EPYC)."]}